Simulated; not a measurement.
{"formula": "KTlCu2Cl6", "space_group": "R-3", "property": "refractive index and optical absorption", "method": {"name": "r²SCAN+rVV10 by independent particles, moved to HSE06's gap, without excitons, local fields, phonons or spin–orbit coupling", "program": "dft", "known_error": "In our tests on 54 crystals with direct gaps over 1.2 eV, it missed the refractive index measured below the gap by 3% on average, while Abbe numbers were about a quarter too high, and absorption near the edge was often only half the measured."}, "notes": ["The onsets share the error of HSE06's gap. In our tests on 80 compounds of Cu or Ag, HSE06 missed the measured gap by 0.35 eV on average, and was usually too narrow.", "In our tests on five halides of Tl or Pb, HSE06's gap with the coupling was 0.4 to 1.0 eV narrower than the measured one.", "The remaining notes are on the crystal's structure and ground state.", "r²SCAN binds monovalent Cu in halides too weakly against divalent Cu and the metal, by 0.3 to 0.5 eV for each Cu atom in our tests against measurement. So it makes the real CuCl, CuBr and CuI unstable, and halides with less Cu too stable.", "r²SCAN+rVV10 puts Cu's and Ag's filled d levels too high, so such a compound's gap is typically 1 to 2 eV too narrow, and can close."], "caution": "Some of these results are doubtful; see the notes after them.", "values": {"refractive_index_at_long_wavelengths": 2.34, "electronic_permittivity": 5.49, "refractive_index_at_589_nm": 2.95, "refractive_index_at_589_nm_by_polarisation": {"across c": 3.23, "along c": 2.38}, "birefringence_at_long_wavelengths": 0.621, "birefringence_at_589_nm": 0.848, "abbe_number": null, "onset_of_direct_absorption_at_1_per_μm_eV": 1.33, "onset_above_band_gap_eV": 0.08, "onset_of_direct_absorption_at_10_per_μm_eV": 1.45, "direct_absorption_at_589_nm_per_μm": 33, "efficiency_of_an_ideal_solar_cell_0.5_μm_thick_by_direct_absorption_percent": 29.7}, "structure": {"cell": {"a": 6.877, "c": 19.529}, "sites": [["K", "3a", 0, 0, 0], ["Tl", "3b", 0, 0, 0.5], ["Cu", "6c", 0, 0, 0.2373], ["Cl", "18f", 0.0011, 0.3625, 0.91]], "relaxed_in": "r²SCAN+rVV10", "starting_structure": "a calculated one from the Alexandria database"}, "ground_state": {"method": "r²SCAN+rVV10", "program": "dft", "energy_above_hull_meV_per_atom": 118, "magnetic_order": "none"}, "notes_on_the_results": {"notes": ["Every transition is moved up by 0.94 eV, which makes the least direct gap 1.28 eV, as in HSE06. The band gap in HSE06 is 1.25 eV, and without phonons nothing is absorbed between the two.", "The transition across r²SCAN+rVV10's least direct gap, at Γ, is forbidden or nearly so: its Kane energy 2|p|²/m is under 0.01 eV. The first transition at that point whose mean Kane energy is 1 eV or more lies 0.07 eV higher.", "Some polarisation reaches 1 per μm at 1.32 eV, and at 1.51 eV all of them do, a spread of 0.19 eV. By axis, it is first reached at 1.32 eV across c and 1.51 eV along c.", "Up to 8 eV, the mean ε₂, smoothed by 0.1 eV, has peaks of 8.5 at 2.1 eV, 3.9 at 2.6 eV, 2.8 at 6.2 eV and 2.4 at 7.0 eV.", "Light of 589 nm lies above the direct gap, so the index there is the real part of a complex one, which we haven't tested and which can change fast with the wavelength. The mean index doesn't rise from 656 nm to 486, where it is 2.53 and 1.88, so it has no Abbe number.", "Sunlight (AM1.5G) offers 37.7 mA/cm² above the band gap of 1.25 eV, of which a film 500 nm thick on a mirror, with no reflection at its front, absorbs 33.9. With only the radiative loss of a perfect absorber with that gap, a film's efficiency would be 29.7%. That is as uncertain as the absorption near the edge.", "The shift exceeds the gap that it corrects, so the strength of the absorption near the edge is uncertain. If p, d or f levels of Tl form a band edge, spin–orbit coupling mixes them, which can brighten a weak or forbidden transition, though not one that parity forbids, and can shrink the spread between polarisations.", "Spin–orbit coupling, which is left out, narrows the least direct gap by 0.06 eV, and may move the onsets by as much."]}, "run_times": {"this_property": ["HSE06 single point (10 atoms, 4×4×4 k-mesh): 23 s on 16 vCPUs (Intel Xeon).", "r²SCAN+rVV10 single point with independent-particle optics (10 atoms, 5×5×5 k-mesh, 100 bands, k·p interpolation between the k-points): 62 s on 4 vCPUs (Intel Xeon).", "r²SCAN+rVV10 single point with independent-particle optics (10 atoms, 5×5×5 k-mesh, 1 k-point for the optics, 14 empty bands): 51 s on 4 vCPUs (Intel Xeon).", "Together these used 14 vCPU-minutes."]}}